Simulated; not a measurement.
{"formula": "Li2PbGeS4", "space_group": "I-42m", "property": "the gap and the moments in a hybrid functional", "method": {"name": "a hybrid functional, starting from the crystal as relaxed in r²SCAN", "program": "dft", "settings": {"hybrid": "r2SCANh"}, "run_in": "r²SCANh", "as_run": ["The DFT code calculated the crystal as relaxed in r²SCAN, with no atom moved, in r²SCANh, which has 10% exact exchange at every range, with the rest of exchange and correlation from r²SCAN."], "in_general": "Bands and any moments are made self-consistent in the hybrid from the ground state's magnetic order, with atoms held and without spin–orbit coupling. The less a crystal screens, the more exact exchange it needs. In our tests against 125 nonmagnetic solids' measured gaps, HSE06 was mostly nearer where PBE0 gave under 5 eV, which averaged 0.5 too wide. PBE0 was nearer above. Beyond 6.5 eV both fell short. The DFT code gives the levels and the moments, and our own scripts find the band edges among them.", "caveats": ["Spin–orbit coupling, which is left out, may narrow this gap. In our tests on 186 insulators with lead, pooled over methods from PBE and r²SCAN to hybrids and G₀W₀, it took 0.3 eV off the gap in the median, and up to 1.4."]}, "notes": ["The DFT code calculated the crystal as relaxed in r²SCAN, with no atom moved, in r²SCANh, which has 10% exact exchange at every range, with the rest of exchange and correlation from r²SCAN."], "values": {"band_gap_by_r²SCANh_in_eV": 3.16}, "structure": {"cell": {"a": 6.523, "c": 7.871}, "sites": [["Li", "4d", 0, 0.5, 0.25], ["Pb", "2a", 0, 0, 0], ["Ge", "2b", 0, 0, 0.5], ["S", "8i", 0.197, 0.197, 0.3388]], "relaxed_in": "r²SCAN", "starting_structure": "a measured one from the Crystallography Open Database"}, "notes_on_the_results": {"notes": ["Band gap (r²SCANh): 3.16 eV, indirect, from the zone-boundary point k = (0.5, 0, 0.5) to a point near k = (0.69, 0, 0.17). The least direct gap is 3.21 eV, at a point near k = (0.69, 0, 0.17). Spin–orbit coupling, which is left out, may narrow this gap. In our tests on 186 insulators with lead, pooled over methods from PBE and r²SCAN to hybrids and G₀W₀, it took 0.3 eV off the gap in the median, and up to 1.4. r²SCAN's own gap is 2.64 eV, from the zone-boundary point k = (0.5, 0, 0.5) to a point near k = (0.29, 0.29, 0.57), and its least direct gap is 2.69 eV. Here k is in the reciprocal axes of the conventional cell."]}, "run_times": {"this_calculation": ["r²SCANh single point with band energies (8 atoms, 75 k-points, bands at 9 k-points): 42 s on 16 vCPUs (AMD EPYC)."]}}